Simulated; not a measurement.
{"formula": "Ca2MnTiO6", "space_group": "P2_1/c", "property": "effective masses", "method": {"name": "r²SCAN+U without spin–orbit coupling or phonons, as the bare bands' conductivity masses, averaged over each edge's carriers at 300 K", "program": "The DFT code and BoltzTraP2 26.3.1"}, "notes": ["A carrier's mass is the harmonic mean over directions.", "The distance to the next band is the least at one k-point, among the states within 0.1 eV of the edge.", "The moments are held in their order, which a real crystal may have lost at 300 K. Another order, even of nearly the same energy, can halve or double a heavy mass.", "These masses can depend strongly on the U, and with the same U two codes differed by a quarter in one of our tests. Real carriers in such a crystal may hop as small polarons, which are left out.", "Coordinates of k are in the reciprocal axes of the conventional cell.", "The remaining notes are on the crystal's structure and ground state.", "In our tests on oxides, the gap in r²SCAN with a U missed measured ones by 0.5 eV on average, and was about as often too wide as too narrow.", "r²SCAN+U can choose the wrong magnetic order, or give one to a crystal that really has none."], "caution": "Some of these results are doubtful; see the notes after them.", "values": {"electron_mass_mₑ": 0.63, "electron_masses_by_direction_mₑ": {"along a": 0.41, "along b": 0.44, "normal to the ab plane": 22}, "electron_density_of_states_mass_mₑ": 1.4, "effective_density_of_conduction_states_at_300_K_per_cm3": 4.3e+19, "conduction_bottom_at": "Γ", "distance_to_the_next_conduction_band_of_its_spin_eV": 0.17, "hole_mass_mₑ": 5.2, "hole_masses_by_direction_mₑ": {"at 5° from a": 4.6, "along b": 4.8, "at 5° from the normal to the ab plane": 6.7}, "hole_density_of_states_mass_mₑ": 12, "effective_density_of_valence_states_at_300_K_per_cm3": 9.9e+20, "valence_top_at": "zone-boundary point k = (0.5, 0.5, −0.5)", "distance_to_the_next_valence_band_of_its_spin_eV": 0.0}, "structure": {"cell": {"a": 5.31, "b": 5.363, "c": 9.209, "beta": 125.12}, "sites": [["Ca", "4e", 0.2421, 0.0378, 0.7495], ["Mn", "2a", 0, 0, 0], ["Ti", "2d", 0.5, 0, 0.5], ["O", "4e", 0.1715, 0.2159, 0.4635], ["O", "4e", 0.2472, 0.7094, 0.4631], ["O", "4e", 0.3167, 0.0146, 0.2464]], "relaxed_in": "r²SCAN+U (U = 1.7 eV on Mn and 1.4 eV on Ti)", "starting_structure": "a calculated one from the Materials Project"}, "ground_state": {"method": "r²SCAN+U", "program": "dft", "energy_above_hull_meV_per_atom": 0, "magnetic_order": "antiferromagnetic"}, "notes_on_the_results": {"notes": ["The valence band comes within 0.02 eV of its top at Γ too.", "A check of the slopes at some points suggests that the interpolation makes the holes about 12% too heavy.", "The remaining notes are on the crystal's structure and ground state.", "In rougher runs, whose k-points may differ, another magnetic order has nearly the lowest one's energy, and a gap in r²SCAN+U that is about 0.4 eV wider."], "on_the_method": {"known_error": "We have no test on magnets or on bands as narrow as its holes', whose masses depend strongly on the functional and the U, and whose real carriers often hop as small polarons."}}, "run_times": {"this_property": ["r²SCAN+U single point with band energies, 6 runs (20 atoms, 200 k-points, spin-polarised): from 25 s (bands at 1 k-point) to 74 s (bands at 320 k-points) on 16 vCPUs (AMD EPYC), summing to 5.2 min.", "BoltzTraP2, band interpolation and Boltzmann transport (20 atoms, 24 bands, 636 irreducible k-points): 16 s on 4 vCPUs (AMD EPYC).", "Together these used 84 vCPU-minutes."]}}